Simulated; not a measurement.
{"step": "cyclo[C(CHCH)CCHCHCH]* + O* → cyclo[C(CHC)CCHCHCH]* + OH*", "face": "Rh(211)", "about": "Part of a network of reactions for the thermal atomic layer deposition of Rh on itself. The slab was cut from the crystal at rev-vdW-DF2's lattice (a = 3.811 Å), and is 8.4 Å thick, with its lowest 50% of atoms held. It has (111) terraces three atoms wide, between (100) steps. In rev-vdW-DF2's tests of this slab with Cl, CO and an adatom, a finer k-mesh than the energies' moved an energy of adsorption by up to 0.02 eV (1.3%), a wider cell (where the site was the same) by 0.006 eV (0.4%), and more held layers by 0.03 eV (1.7%), where the percentages are of those energies' mean size. The clean slab has no moment in rev-vdW-DF2, but r²SCAN+rVV10 has a magnetic state that is 2 meV an atom lower, which isn't used.", "method": "Plane-wave PAW DFT in our DFT code. rev-vdW-DF2 made the structures and vibrations, from starts that learned potentials proposed, and r²SCAN+rVV10, optB88-vdW and RPBE are single points on those structures. optB88-vdW is close kin to rev-vdW-DF2, so their agreement shows little, and RPBE has no dispersion, so it binds large fragments too weakly. A star marks what is adsorbed. Each fragment is alone in its cell on a clean face, where a film that grows is crowded and rough. Energies are electronic, with no zero-point energy unless they say so. The slab is Rh72, with its lowest 36 atoms held, in a cell of 1.07 nm² by 25 Å, with a dipole correction. Its k-mesh is 2×2 shifted for structures and 3×3 for energies, which are extrapolated from a Gaussian smearing of 0.2 eV. Each energy had a search for lower electronic states. rev-vdW-DF2's also tested for a magnet, and the other methods have spin only where it found one. Wavenumbers are with the slab held still, so by the reduced mass the stretch of a bond to one of its atoms is too low, by up to about half where that atom is much the lighter. Reactants and products are each at their lowest found, and apart, from runs that aren't among those timed here. Atoms count as bonded within 1.22 times the sum of their covalent radii plus 0.1 Å, and hollows of different stacking aren't told apart.", "search": "The learned potential PET-MAD began 18 scans and 40 guesses with the bonds half made, and refined the lowest, which it also tried at 24 other places. Another learned potential climbed from 32 copies of the lowest tops. DFT tried 1 of the lowest paths, and a lower one may exist. Moves between sites and conformers are taken to be faster than the step. One calculator jumped between all these structures, which is the likely cause of any warning on its trajectory's energy.", "known_errors": ["Against 15 barriers of small molecules on Ru, Rh, Ir and NiAl, derived from measurements (three are those of functionals that match molecular beams, one of them RPBE), the mean absolute error was 0.41 eV (46% of the mean size) in rev-vdW-DF2, 0.50 (55%) in r²SCAN+rVV10, 0.35 (39%) in optB88-vdW and 0.16 (18%) in RPBE. On average rev-vdW-DF2 put the 7 from the gas 0.56 eV (77%) too low, the 5 splittings on the surface 0.29 eV (31%) too low and the 3 recombinations 0.28 eV (22%) too high. In rev-vdW-DF2, 29 differences between them of over 0.2 eV (0.87 on average) were 58% off, and 86% had the right sign. So rev-vdW-DF2 missed our pass mark (0.2 eV and 25%, with differences under 50% off and 85% right in sign). RPBE met it. Trends between faces are barely tested. No measured case had a halogen, a precursor or a large ligand, or was on Mo or a silicide.", "A random 162 steps were searched again on PET-MAD alone, about three times as hard and from another seed. In rev-vdW-DF2 its top was over 0.1 eV lower (about 14% of a typical barrier) in 24, and that much higher in 11. Only 10 of the lower ones were converged saddles that lead to the products, and those were at most 0.5 eV lower.", "As a test of the program alone, VASP made r²SCAN+rVV10 single points on the same structures for 1099 steps of smaller fragments without spin. Its barriers differed from our DFT code's by a mean 0.004 eV (0.6% of their mean size), and by at most 0.03."], "outcome": "The top is a saddle that was converged on DFT's forces, with a negative curvature along its mode. DFT relaxations from its two sides gave the structures before and after it. Those could stop at 0.05 eV/Å, so either may be a shelf and no true minimum.", "top_above_the_reactants_eV": {"rev-vdW-DF2": 0.93, "r²SCAN+rVV10": 1.0, "optB88-vdW": 0.99, "RPBE": 0.97, "range": "0.07 eV, 7% of their mean size (0.07 eV without RPBE)"}, "reaction_energy_eV": {"rev-vdW-DF2": -0.19, "r²SCAN+rVV10": -0.29, "optB88-vdW": -0.15, "RPBE": -0.28, "range": "0.14 eV, 62% of their mean size (0.14 eV without RPBE)", "signs": "agree"}, "rates": {"about": "By transition-state theory, at kT/h over the highest in free energy of the top and the two sides, with no tunnelling, diffusion or count of equivalent paths. Where two fragments meet, a constant is per site, and is to be multiplied by both coverages. The adsorbate's atoms vibrate harmonically on a rigid slab, with imaginary modes and those under 50 cm⁻¹ raised to that, which understates the entropy of what is loosely bound.", "°C": [200, 300, 400], "forward": {"rev-vdW-DF2_zero_point_change_to_the_top_eV": -0.15, "rev-vdW-DF2_prefactor_over_the_top_at_300_°C_per_s": "5.4e+12", "log10_rate_constant_per_s": {"rev-vdW-DF2": [4.4, 5.9, 7.0], "r²SCAN+rVV10": [3.6, 5.2, 6.4], "optB88-vdW": [3.8, 5.4, 6.5], "RPBE": [3.9, 5.5, 6.6], "range": [0.8, 0.7, 0.6], "range_without_RPBE": [0.8, 0.7, 0.6]}}, "backward": {"rev-vdW-DF2_zero_point_change_to_the_top_eV": -0.17, "rev-vdW-DF2_prefactor_over_the_top_at_300_°C_per_s": "3.3e+12", "log10_rate_constant_per_s": {"rev-vdW-DF2": [2.4, 4.2, 5.5], "r²SCAN+rVV10": [0.6, 2.7, 4.2], "optB88-vdW": [2.2, 4.0, 5.3], "RPBE": [1.0, 3.0, 4.5], "range": [1.8, 1.5, 1.3], "range_without_RPBE": [1.8, 1.5, 1.3]}}}, "in_rev-vdW-DF2": {"apart": {"cyclo[C(CHCH)CCHCHCH]*": "C to 2 Rh (×2); C to 1 Rh (×4); C to 3 Rh", "O*": "O to 2 Rh", "cyclo[C(CHC)CCHCHCH]*": "C to 3 Rh; C to 1 Rh (×4); C to 2 Rh (×2)", "OH*": "O to 2 Rh"}, "along_the_path": {"before": {"eV_against_the_top_on_the_structures_mesh": -0.81, "parting_C1–H2_Å": 1.11, "forming_H2–O13_Å": 3.09, "bonded": "C to 3 Rh (×2); C to 1 Rh (×5); O to 2 Rh"}, "top": {"eV_against_the_top_on_the_structures_mesh": 0.0, "parting_C1–H2_Å": 1.31, "forming_H2–O13_Å": 1.39, "bonded": "C to 3 Rh; C to 1 Rh (×4); C to 2 Rh (×2); O to 2 Rh"}, "after": {"eV_against_the_top_on_the_structures_mesh": -1.03, "parting_C1–H2_Å": 2.74, "forming_H2–O13_Å": 0.98, "bonded": "C to 3 Rh; C to 1 Rh (×4); C to 2 Rh (×2); O to 2 Rh"}}, "at_the_top": {"bonds_to_the_slab_Å": {"C1–Rh(s)": [2.02, 2.12, 2.23], "C3–Rh(s)": [2.09], "C5–Rh(s)": [2.23], "C6–Rh(s)": [2.01, 2.22], "C7–Rh(s)": [2.24], "C9–Rh(s)": [2.36, 2.49], "C11–Rh(s)": [2.09], "O13–Rh(s)": [1.97, 1.98]}, "own_bonds_Å": {"C1–H2": 1.31, "C1–C3": 1.46, "C3–C5": 1.5, "C5–C6": 1.47, "C6–C7": 1.49, "C7–C9": 1.45, "C5–C11": 1.48, "C9–C11": 1.46}, "bader_charge_e": -1.27, "bader_charges_e": {"C1": -0.42, "C3": -0.06, "C5": -0.06, "C6": -0.2, "C7": -0.12, "C9": -0.12, "C11": -0.1, "O13": -0.81}, "work_function_eV": {"clean": 5.15, "with_it": 4.66}, "d_band_centre_of_the_bonded_atoms_when_clean_eV": -1.75, "largest_move_of_a_slab_atom_Å": 0.16, "wavenumbers_cm-1": "1365i 122 201 236 260 277 323 325 357 419 465 492 507 512 558 578 699 731 756 779 797 853 871 957 997 1020 1048 1057 1103 1129 1162 1222 1244 1289 1297 2958 3059 3063 3092", "structure_Å": "C1 0.00 0.00 0.40; H2 0.11 -1.19 0.92; C3 -0.82 1.00 1.08; H4 -0.42 1.44 2.01; C5 -2.31 1.06 0.96; C6 -3.07 2.25 0.57; C7 -4.44 2.13 1.16; H8 -4.95 3.03 1.52; C9 -4.51 0.85 1.83; H10 -5.21 0.62 2.63; C11 -3.23 0.16 1.69; H12 -2.87 -0.56 2.43; O13 -0.37 -2.47 1.20; Rh(s) -0.58 -0.68 -1.41; Rh(s) -0.14 1.96 -0.66; Rh(s) 1.88 0.18 -0.56; Rh(s) -2.63 1.06 -1.25; Rh(s) -2.29 3.68 -0.61; Rh(s) -6.07 1.04 0.07; Rh(s) -4.08 -0.82 0.04; Rh(s) -1.98 -2.42 0.06; Rh(s) 0.22 -4.00 0.09"}}, "run_times": ["a search for a fragment's poses with the learned potential PET-MAD (84 atoms): 586 s on 16 vCPUs (AMD EPYC).", "a search for a step's saddles with the learned potential PET-MAD (85 atoms): 813 s on 16 vCPUs (AMD EPYC).", "rev-vdW-DF2 search for a saddle and its ends in our DFT code, with the learned potential PET-MAD choosing the steps (85 atoms): 1,331 s on 16 vCPUs (Intel Xeon).", "rev-vdW-DF2 relaxation of a slab in our DFT code (72 atoms): 34 s on 16 vCPUs (AMD EPYC).", "rev-vdW-DF2 single point on a slab in our DFT code, with a search for lower electronic states, 3 runs (72 to 85 atoms): 25 to 363 s each on 16 vCPUs (AMD EPYC).", "r²SCAN+rVV10 single point on a slab in our DFT code, with a search for lower electronic states, 2 runs (72 to 85 atoms): 122 to 221 s each on 16 vCPUs (AMD EPYC).", "optB88-vdW single point on a slab in our DFT code, with a search for lower electronic states, 2 runs (72 to 85 atoms): 38 to 72 s each on 16 vCPUs (AMD EPYC).", "RPBE single point on a slab in our DFT code, with a search for lower electronic states, 2 runs (72 to 85 atoms): 29 to 59 s each on 16 vCPUs (AMD EPYC).", "searches for saddles and their ends with a learned potential, and not DFT (85 atoms): 17 s on one shared H100.", "rev-vdW-DF2 force constants of an adsorbate by finite differences in our DFT code, 3 runs (85 atoms): 421 to 2,182 s each on 16 vCPUs (AMD EPYC, Intel Xeon)."]}